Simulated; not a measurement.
{"material": "amorphous SiO₂/largely crystalline HfO₂ with an oxide layer of 50% Dy and 50% Nd", "family": "dipole layers between amorphous silica and largely crystalline hafnia", "design": {"dopant": "Dy", "codopant": "Nd", "share": 50}, "added_cations_1e14_per_cm2": {"Dy": 3.63, "Nd": 3.63}, "method": "Learned potentials made this structure. NEP89 quenched the two films, and PET-MAD relaxed them, and then, with every mass set to 25 u, melted the middle of the stack at 5000 K, held it at 3200 K for 4.5 ps, cooled it to 1400 K in 9 ps and then to 100 K, and relaxed it. r²SCAN in our DFT code at 500 eV (PAW, Γ point, dipole correction) then relaxed it for up to 12 steps, towards 0.12 eV/Å. Atoms tagged 0 stayed where the potentials put them, and those tagged 2 moved as one body. The undoped stacks' and crystalline oxides' values were calculated beforehand in our DFT code, with the same PAW files. A threshold shift is the vacuum step of a blank, which is the same stack with a layer of HfO₂, less this stack's. The learned potential is poor for open 4f shells, so it melted Y in place of Dy, and only the DFT relaxation tells the two apart. There Dy is trivalent, with its 4f electrons held in the core, so their levels are left out of the gap. The learned potential is poor for open 4f shells, so it melted La in place of Nd, and only the DFT relaxation tells the two apart. There Nd is trivalent, with its 4f electrons held in the core, so their levels are left out of the gap.", "check_against_measurements": "This method missed its check: for six elements, differences between mean shifts were 0.32 V off, where 0.25 was allowed and predicting no change gives 0.44. That supports a large change's direction, and not its size. The other quantities are unchecked. Measured with Dy alone, in other stacks: about −0.25 V from a 1 nm cap, of which an unknown share reached the interface (Van Elshocht et al., Journal of Vacuum Science and Technology B 27, 209, 2009). No measured shift was compared for Nd.", "limits": "There is no silicon channel, gate metal or fixed charge, and the layer was put at the interface by hand. The potentials have no explicit long-range electrostatics. PET-MAD's energies favour large dipoles more than r²SCAN's do, so it probably exaggerates differences between layers. The slab's free faces can set its gap. The melt's height is fixed by an assumed volume for each oxide, which the added thickness mostly repeats.", "note": "This is one small glass. Its step scatters from glass to glass by 0.6 to 1.2 V, depending on the layer, so only the mean of many is a prediction. A state's shares are as our DFT code divides it among the atoms, and another division would give other shares.", "caution": "Some of these results are doubtful; see the notes after them.", "zero_of_the_shifts": "The blank only adds HfO₂ to HfO₂, which should shift nothing, yet its vacuum step lies 0.26 ± 0.05 V from that of the stack with no layer, for an unknown cause. So the zero of these shifts is unsure by about that much, and those from the blank were mostly more negative than the measured ones.", "threshold_shift_of_all_cells_V": {"mean": -0.592, "standard_error": 0.069, "cells": 128, "mean_from_the_stack_with_no_layer": -0.327}, "r2SCAN": {"vacuum_step_hafnia_less_silica_eV": 1.113, "slab_gap_eV": 2.694, "highest_filled_state_shares": {"O": 0.96, "Si": 0.0, "Hf": 0.04, "Nd": 0.0, "Dy": 0.0}, "lowest_empty_state_shares": {"O": 0.67, "Si": 0.29, "Hf": 0.0, "Nd": 0.03, "Dy": 0.01}, "threshold_shift_V": -2.904, "largest_force_left_eV_per_angstrom": 0.411, "dopants": {"Dy": {"effective_coordination_number": 4.56, "oxygen_bond_angstrom": 2.222, "share_of_its_oxygens_on_Si": 0.59, "share_of_its_oxygens_on_Hf": 0.47}, "Nd": {"effective_coordination_number": 4.26, "oxygen_bond_angstrom": 2.306, "share_of_its_oxygens_on_Si": 0.33, "share_of_its_oxygens_on_Hf": 0.67}}, "Si_O_Si_bridges": 40, "oxygens_on_one_Si": 16, "O_O_bonds": 0}, "structure_from_the_learned_potentials": {"cell_angstrom": [10.5, 10.5, 29.0], "elements": "O O Si O Si O Si O O O O Si O Si O O Si O O O O O O Si O O O O Si O O O Si Si Si O O Si O O Si O Si O O Si Si O O Si O Si Si O Si Si O O O O O O O O O O O Si O O Si Si Hf O O Hf O Hf Hf O O O O O O Hf O Hf O O O O O Hf Hf O Hf Hf O O Hf Hf O O Hf Hf Hf O O Hf O Hf O O O O O O Hf Hf O O O Hf O Hf O O O O O O O O O O O O Hf O O O Hf Hf O O Nd O Dy O O Dy O O O Dy Nd O Nd Nd O Dy O O", "tags": "11100011000100101010111111001111011110100100110001010000101110011011010122222211221222221121222212211121121121211122221212121121112111112112112111111111111111111111", "positions_angstrom": [[6.993, 3.07, 10.322], [2.032, 3.304, 9.199], [9.767, 5.016, 11.715], [10.055, 2.446, 8.8], [4.059, 4.326, 5.85], [10.076, 6.903, 7.642], [6.954, 9.362, 14.843], [6.463, 10.42, 10.6], [9.13, 8.247, 5.763], [6.52, 6.773, 7.605], [8.006, 0.011, 5.695], [2.259, 7.668, 10.958], [5.602, 4.932, 5.784], [1.937, 6.441, 5.542], [1.408, 7.312, 9.576], [5.473, 0.71, 6.433], [5.204, 6.71, 10.595], [7.048, 4.171, 7.837], [8.02, 8.356, 14.15], [9.766, 10.467, 7.548], [9.034, 0.343, 9.978], [6.499, 8.459, 16.114], [1.356, 7.398, 12.253], [2.711, 8.708, 15.407], [4.784, 2.949, 8.992], [9.063, 6.529, 11.831], [3.003, 5.303, 5.004], [2.064, 6.485, 7.168], [7.941, 0.057, 11.126], [10.067, 1.381, 15.154], [2.872, 9.119, 10.74], [3.669, 6.636, 11.132], [3.913, 1.186, 6.277], [7.922, 7.596, 11.288], [6.15, 3.901, 9.222], [6.425, 7.034, 11.687], [8.614, 3.907, 12.181], [9.46, 9.825, 6.058], [5.611, 5.287, 9.896], [7.665, 1.368, 7.89], [1.809, 9.397, 5.8], [8.007, 7.651, 9.659], [6.841, 5.403, 6.782], [6.835, 9.361, 7.809], [5.384, 7.952, 9.534], [0.524, 3.126, 9.911], [6.793, 7.977, 8.664], [0.389, 10.054, 5.274], [3.007, 0.001, 5.567], [8.942, 0.646, 16.103], [3.948, 2.685, 5.558], [3.313, 3.086, 8.265], [1.074, 7.456, 8.003], [0.328, 6.162, 5.237], [9.141, 1.09, 8.564], [9.542, 6.713, 6.115], [1.839, 2.654, 13.998], [3.537, 4.511, 7.331], [6.19, 3.076, 12.951], [8.119, 1.381, 12.133], [10.343, 4.611, 10.243], [3.166, 1.264, 7.722], [1.465, 8.93, 7.362], [0.67, 2.29, 11.248], [1.202, 8.016, 15.416], [2.218, 7.992, 5.038], [4.951, 3.14, 17.159], [7.346, 2.864, 11.915], [8.254, 5.712, 6.002], [2.998, 9.499, 14.017], [6.946, 0.243, 6.939], [4.252, 0.069, 13.773], [9.884, 8.844, 23.558], [2.881, 2.347, 21.99], [8.13, 4.751, 23.985], [8.133, 0.937, 22.47], [9.879, 2.349, 21.987], [4.632, 0.937, 22.473], [6.589, 5.767, 19.273], [7.063, 3.777, 19.126], [2.881, 7.595, 21.973], [1.132, 9.989, 23.99], [8.799, 9.25, 19.523], [8.136, 9.993, 23.991], [9.883, 5.068, 22.17], [6.383, 8.846, 23.562], [6.381, 10.322, 22.181], [1.134, 6.183, 22.453], [10.111, 2.851, 19.121], [9.645, 6.29, 15.009], [4.629, 9.992, 23.996], [3.115, 1.22, 18.748], [9.888, 7.595, 21.97], [2.883, 3.6, 23.571], [6.382, 3.604, 23.566], [8.13, 2.307, 23.942], [1.723, 2.72, 18.959], [9.881, 3.601, 23.569], [9.884, 10.322, 22.175], [5.883, 10.174, 18.285], [5.097, 8.286, 17.604], [0.621, 5.951, 16.418], [4.634, 2.305, 23.946], [2.91, 4.197, 19.42], [6.75, 9.6, 19.967], [1.132, 0.936, 22.469], [9.892, 7.534, 19.816], [1.06, 6.364, 20.325], [1.132, 7.547, 23.929], [0.597, 9.188, 17.384], [1.133, 4.745, 23.987], [2.91, 6.258, 19.569], [2.336, 6.104, 17.673], [4.154, 1.143, 14.993], [6.382, 5.068, 22.165], [8.135, 7.553, 23.924], [6.378, 2.348, 21.986], [2.884, 5.065, 22.173], [2.81, 10.119, 19.891], [8.133, 6.186, 22.451], [10.274, 4.344, 16.983], [4.634, 4.75, 23.987], [8.299, 6.329, 20.285], [2.882, 8.844, 23.561], [0.976, 9.056, 19.398], [3.723, 4.732, 16.734], [1.128, 2.302, 23.943], [4.775, 5.992, 20.328], [5.672, 9.742, 13.891], [1.134, 0.992, 20.35], [6.384, 7.598, 21.972], [3.91, 7.836, 15.937], [9.456, 9.622, 16.336], [7.518, 0.398, 15.245], [8.516, 1.459, 17.476], [7.681, 3.653, 15.838], [4.636, 7.552, 23.924], [7.819, 0.912, 20.262], [8.567, 3.656, 17.665], [2.882, 10.32, 22.177], [2.174, 5.285, 15.275], [3.549, 8.398, 19.001], [4.633, 6.184, 22.452], [9.716, 0.907, 19.427], [5.114, 6.091, 17.631], [4.724, 0.162, 20.483], [5.439, 2.098, 19.138], [6.438, 7.829, 19.058], [10.37, 2.536, 13.257], [10.327, 7.307, 17.813], [0.37, 4.744, 12.837], [10.168, 7.838, 13.716], [8.425, 9.085, 11.76], [4.102, 0.759, 12.342], [2.233, 3.189, 17.07], [5.855, 2.661, 15.163], [4.258, 0.198, 10.239], [2.357, 9.856, 16.536], [7.345, 6.107, 15.536], [2.812, 4.586, 13.356], [7.87, 5.674, 17.614], [1.962, 1.501, 15.847], [0.509, 0.699, 17.792], [4.672, 4.558, 14.939]]}, "structure_after_r2SCAN": {"cell_angstrom": [10.5, 10.5, 29.0], "elements": "O O Si O Si O Si O O O O Si O Si O O Si O O O O O O Si O O O O Si O O O Si Si Si O O Si O O Si O Si O O Si Si O O Si O Si Si O Si Si O O O O O O O O O O O Si O O Si Si Hf O O Hf O Hf Hf O O O O O O Hf O Hf O O O O O Hf Hf O Hf Hf O O Hf Hf O O Hf Hf Hf O O Hf O Hf O O O O O O Hf Hf O O O Hf O Hf O O O O O O O O O O O O Hf O O O Hf Hf O O Nd O Dy O O Dy O O O Dy Nd O Nd Nd O Dy O O", "tags": "11100011000100101010111111001111011110100100110001010000101110011011010122222211221222221121222212211121121121211122221212121121112111112112112111111111111111111111", "positions_angstrom": [[7.08, 3.083, 10.261], [2.048, 3.301, 9.167], [9.85, 5.067, 11.649], [10.055, 2.446, 8.8], [4.059, 4.326, 5.85], [10.076, 6.903, 7.642], [7.132, 9.369, 14.782], [6.515, 10.378, 10.453], [9.13, 8.247, 5.763], [6.52, 6.773, 7.605], [8.006, 0.011, 5.695], [2.296, 7.718, 10.932], [5.602, 4.932, 5.784], [1.937, 6.441, 5.542], [1.422, 7.309, 9.567], [5.473, 0.71, 6.433], [5.225, 6.707, 10.587], [7.048, 4.171, 7.837], [8.137, 8.234, 14.167], [9.766, 10.467, 7.548], [9.07, 0.312, 9.954], [6.634, 8.626, 16.131], [1.445, 7.433, 12.251], [2.91, 8.786, 15.302], [4.805, 2.932, 8.983], [9.11, 6.546, 11.781], [3.003, 5.303, 5.004], [2.064, 6.485, 7.168], [7.95, 0.053, 11.093], [10.291, 1.462, 15.021], [2.897, 9.149, 10.639], [3.688, 6.647, 11.122], [3.913, 1.186, 6.277], [7.951, 7.614, 11.295], [6.169, 3.897, 9.225], [6.45, 7.032, 11.656], [8.76, 3.899, 12.094], [9.46, 9.825, 6.058], [5.598, 5.27, 9.888], [7.665, 1.368, 7.89], [1.809, 9.397, 5.8], [8.011, 7.667, 9.653], [6.841, 5.403, 6.782], [6.835, 9.361, 7.809], [5.377, 7.932, 9.508], [0.544, 3.133, 9.885], [6.793, 7.977, 8.664], [0.389, 10.054, 5.274], [3.007, 0.001, 5.567], [9.157, 0.707, 15.949], [3.948, 2.685, 5.558], [3.334, 3.086, 8.264], [1.074, 7.456, 8.003], [0.328, 6.162, 5.237], [9.141, 1.09, 8.564], [9.542, 6.713, 6.115], [2.08, 2.828, 13.867], [3.537, 4.511, 7.331], [6.301, 3.214, 12.85], [8.114, 1.383, 12.061], [10.416, 4.642, 10.173], [3.166, 1.264, 7.722], [1.465, 8.93, 7.362], [0.709, 2.288, 11.202], [1.412, 8.099, 15.356], [2.218, 7.992, 5.038], [5.12, 3.306, 16.973], [7.459, 2.896, 11.854], [8.254, 5.712, 6.002], [3.233, 9.556, 13.901], [6.946, 0.243, 6.939], [4.508, 0.102, 13.681], [9.981, 9.177, 23.502], [2.977, 2.68, 21.933], [8.226, 5.084, 23.928], [8.229, 1.27, 22.413], [9.975, 2.682, 21.93], [4.728, 1.27, 22.416], [6.723, 5.904, 19.223], [7.116, 3.878, 19.003], [2.977, 7.928, 21.916], [1.229, 10.322, 23.934], [8.74, 9.351, 19.483], [8.232, 10.326, 23.934], [9.979, 5.4, 22.114], [6.479, 9.179, 23.506], [6.477, 10.655, 22.124], [1.23, 6.516, 22.396], [9.982, 2.75, 19.094], [9.854, 6.259, 15.157], [4.725, 10.325, 23.939], [3.218, 1.476, 18.618], [9.984, 7.928, 21.914], [2.979, 3.933, 23.514], [6.478, 3.936, 23.51], [8.226, 2.64, 23.886], [1.552, 2.86, 18.671], [9.977, 3.934, 23.512], [9.98, 10.654, 22.118], [5.972, 10.329, 18.254], [5.164, 8.457, 17.586], [0.829, 5.991, 16.552], [4.73, 2.638, 23.89], [2.64, 4.215, 19.538], [6.77, 9.756, 20.021], [1.229, 1.269, 22.412], [9.956, 7.727, 19.74], [1.136, 6.684, 20.288], [1.228, 7.88, 23.872], [0.877, 9.379, 17.307], [1.229, 5.078, 23.93], [2.929, 6.133, 19.627], [2.648, 6.167, 17.68], [4.45, 1.21, 14.872], [6.479, 5.401, 22.108], [8.231, 7.886, 23.868], [6.474, 2.681, 21.929], [2.98, 5.398, 22.116], [2.926, 10.448, 19.832], [8.229, 6.519, 22.394], [10.62, 4.376, 17.346], [4.73, 5.082, 23.93], [8.362, 6.559, 20.263], [2.978, 9.177, 23.504], [0.788, 9.472, 19.366], [3.958, 4.918, 16.549], [1.224, 2.635, 23.887], [4.843, 6.116, 20.205], [5.89, 9.718, 13.765], [1.255, 1.274, 20.275], [6.481, 7.931, 21.916], [4.077, 7.88, 15.86], [9.739, 9.7, 16.211], [7.792, 0.381, 15.025], [8.62, 1.546, 17.241], [7.845, 3.882, 15.829], [4.732, 7.885, 23.868], [7.923, 1.046, 20.209], [8.71, 3.717, 17.71], [2.978, 10.653, 22.12], [2.301, 5.497, 15.24], [3.499, 8.769, 18.806], [4.729, 6.517, 22.395], [9.861, 0.772, 19.472], [5.485, 6.2, 17.42], [4.825, 0.446, 20.42], [5.553, 2.126, 18.899], [6.407, 7.978, 19.085], [10.583, 2.662, 13.239], [10.644, 7.485, 17.79], [0.482, 4.868, 12.755], [10.31, 7.776, 13.816], [8.406, 9.108, 11.768], [4.341, 0.786, 12.244], [2.471, 3.385, 16.893], [6.062, 2.862, 15.042], [4.343, 0.194, 10.202], [2.607, 9.999, 16.374], [7.5, 6.268, 15.718], [2.904, 4.851, 13.302], [8.223, 5.814, 17.736], [2.315, 1.654, 15.721], [0.736, 0.909, 17.644], [4.814, 4.707, 14.726]]}, "notes_on_the_results": {"known_limit": "Where our DFT code holds a lanthanide's 4f shell in the core, it uses pslibrary's PAW files with an added f projector. That projector was set by agreement with VASP, so a repeat in VASP isn't wholly independent. "}, "run_times": ["melt and quench of 2 cells with the learned potential PET-MAD, 64 runs (164 atoms): 3,372 to 6,911 s each on 4 vCPUs (AMD EPYC).", "r²SCAN relaxation in our DFT code, 128 runs (164 atoms): 130 to 1,704 s each on 16 vCPUs (AMD EPYC, Intel Xeon).", "HSE06 single point in our DFT code, 4 runs (164 atoms): 450 to 790 s each on 16 vCPUs (AMD EPYC)."]}